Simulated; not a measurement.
{"formula": "Zr4PSe5", "space_group": "C2/m", "property": "optical response and colour of a metal", "method": {"name": "r²SCAN", "program": "dft", "known_error": "In our tests on 21 metals, its reflectance near 633 nm missed the measured one by 4 percentage points in the median, but by 19 to 28 in copper, TiN and AuAl₂, and in an earlier test by 38 in VN."}, "notes": ["The spectrum is that of independent particles, without local fields or spin–orbit coupling. The free electrons' damping isn't calculated, but taken as 0.1 eV. The transitions between bands are smeared by 0.1 eV, and their lifetimes, which would smooth peaks and dips, are left out.", "A reflectance is a flat surface's at normal incidence, and the colour is that of its mirror reflection in daylight. They and ε are means over polarisations. The film is free-standing and has that mean ε, and the sunlight is AM1.5G. The sphere is far smaller than the wavelength, and a value for a range is a mean over photon energy.", "The lowest plasmon is taken as the first energy at which ε₁ rises through zero with an ε₂ under 2, or under 5 if that zero is sharp. The strongest peak of energy loss can lie far higher."], "values": {"unscreened_plasma_energy_of_free_electrons_eV": 2.73, "least_unscreened_plasma_energy_over_polarisations_eV": 1.51, "polarisation_of_plasmon_and_onset": "in the direction in which the crystal conducts best", "lowest_plasmon_eV": 1.0, "interband_onset_eV": null, "width_of_clear_window_above_plasmon_eV": 0.0, "reflectance_percent": {"450 nm": 33, "550 nm": 40, "633 nm": 48, "650 nm": 49}, "permittivity_at_633_nm": {"ε1": 2.2, "ε2": 16}, "interband_ε2": {"0.5 eV": 5.8, "0.75 eV": 0.81, "1 eV": 3.7, "1.25 eV": 13, "1.5 eV": 14, "2 eV": 14, "3 eV": 7.4, "5 eV": 8.5}, "colour_CIELAB": {"L*": 70, "a*": 3, "b*": 9, "C*": 10}, "sunlight_absorbed_by_an_opaque_piece_percent": 57, "daylight_through_a_10_nm_film_percent": 37, "width_of_hyperbolic_range_eV": 0.39, "absorption_of_a_small_sphere_in_water_um2_per_um3": {"400 to 700 nm": 19, "700 to 1350 nm": 4.8}, "mean_interband_ε2_from_800_to_2500_nm": 6.9}, "structure": {"cell": {"a": 16.545, "b": 3.764, "c": 7.622, "beta": 102.28}, "sites": [["Zr", "4i", 0.1591, 0, 0.0794], ["Zr", "4i", 0.4993, 0, 0.7658], ["P", "2a", 0, 0, 0], ["Se", "2c", 0, 0, 0.5], ["Se", "4i", 0.3301, 0, 0.177], ["Se", "4i", 0.3341, 0, 0.6689]], "relaxed_in": "r²SCAN", "starting_structure": "a calculated one from the Alexandria database"}, "ground_state": {"method": "r²SCAN", "program": "dft", "energy_above_hull_meV_per_atom": 32, "magnetic_order": "none"}, "notes_on_the_results": {"notes": ["The free electrons' plasma energy is 2.73 eV (3.7 along b, 2.6 at 8° from a and 1.5 nearly perpendicular to the ab plane). The plasmon is given for light polarised in the direction in which the crystal conducts best. With the transitions between bands, the lowest plasmon lies at 1.00 eV, where that polarisation's ε₁ rises through zero and ε₂, with the free electrons' part, is 3.3. With such a loss a zero counts only if its width is under a fifth of its energy, and this one's width is 0.17 eV, which depends on the assumed damping.", "Up to 8 eV, the mean ε₂ of the transitions between bands has local peaks of 19 at 1.8 eV and 9.6 at 5.2 eV. For light polarised in the direction in which the crystal conducts best, the ε₂ of the transitions between bands is already over 1 at 0.3 eV, the lowest energy that is looked at, so no onset is given. It is over 1 at the plasmon, so no clear window, in which it would stay under 1, opens there.", "At 633 nm, by axis, ε is −2.2 + 12i nearly perpendicular to the bc plane, 2.7 + 20i at 4° from c and 6.1 + 15i along b. Depending on the polarisation, the reflectance runs from 44 to 52%, a contrast of 9 points by the unrounded values.", "Between 0.5 and 5 eV, a small sphere of it in water absorbs with its most prominent peak at 0.93 eV, where its cross-section for each volume is 11 μm² per μm³ and ε is −3.2 + 3.1i for the polarisation that absorbs most. By 5 eV that cross-section has risen further, to 35. The sphere's plasmon needs ε₁ near −3.5 and a small ε₂.", "From 0.54 eV to 0.93 eV the crystal is hyperbolic: ε₁ is negative for one polarisation and positive for another, and in both larger in size than ε₂. The loss matters least at 0.68 eV, where ε is −22 + 6.0i along b and 8.8 + 1.3i perpendicular to the ab plane. Its lower end is set by the positive ε₁, and just beyond it ε is 3.6 + 3.6i perpendicular to the ab plane. Its upper end is set by the negative ε₁, and just beyond it ε is −2.7 + 3.1i along b."]}, "run_times": {"this_property": ["r²SCAN single point with independent-particle optics (10 atoms, 288 k-points, 144-point k-mesh for the optics, 153 bands, k·p interpolation between the k-points): 29 s on 16 vCPUs (AMD EPYC)."]}}